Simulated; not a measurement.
{"formula": "NbTe2", "space_group": "C2/m", "property": "core-level shift in X-ray photoemission", "of": {"line": "Nb 3d", "reference": "niobium, in space group 229"}, "method": {"name": "r²SCAN without spin–orbit coupling, with a core electron lifted to the Fermi level on one atom in a supercell of 45 atoms, and the valence electrons relaxed (ΔSCF). Our own script subtracts the reference crystal's result", "program": "VASP 6.6.1", "known_error": "In our tests on 43 lines of metals it missed the measured shifts by 0.3 eV on average, and Pd's and Pt's in intermetallics were about 0.6 too high."}, "notes": ["The sites of Nb are numbered as the structure lists them, and a value without a site is the mean over its atoms.", "A positive shift is a higher binding energy than the reference's. The initial-state part is from the level's depth in the ground state, and the screening part is positive where the hole is screened less well than in the reference. Satellites, vibrations and surfaces are left out.", "The level's depth is from the crystal's own cell, and the screening part from two runs of the supercell with the same settings, with the hole and without. There the hole's atom is a species of its own, and the others may have softer PAW files.", "The reference was calculated at its measured structure."], "values": {"binding_energy_from_the_fermi_level_eV": 203.32, "binding_energy_shift_eV": 1.02, "initial_state_part_eV": 1.18, "screening_part_eV": -0.16, "binding_energy_from_the_fermi_level_by_site_eV": {"Nb1": 203.3, "Nb2": 203.33}, "binding_energy_shift_by_site_eV": {"Nb1": 1.0, "Nb2": 1.03}, "initial_state_part_by_site_eV": {"Nb1": 1.16, "Nb2": 1.19}, "screening_part_by_site_eV": {"Nb1": -0.15, "Nb2": -0.16}, "counted_from": "the Fermi level", "reference_counted_from": "the Fermi level"}, "structure": {"cell": {"a": 14.747, "b": 3.677, "c": 9.447, "beta": 110.58}, "sites": [["Nb", "2a", 0, 0, 0], ["Nb", "4i", 0.362, 0, 0.7107], ["Te", "4i", 0.0041, 0, 0.3067], ["Te", "4i", 0.2956, 0, 0.381], ["Te", "4i", 0.3516, 0, 0.9874]], "relaxed_in": "r²SCAN+rVV10", "starting_structure": "a measured one from the Crystallography Open Database"}, "ground_state": {"method": "r²SCAN+rVV10", "program": "our DFT code", "energy_above_hull_meV_per_atom": 0, "magnetic_order": "none"}, "run_times": {"this_property": ["VASP, r²SCAN ground state with its core levels, 2 runs: 19 s (1 atom, 23×23×23 k-mesh) and 3.0 min (9 atoms, 441 k-points) on 16 vCPUs.", "VASP, r²SCAN ΔSCF core-level binding energy from a ground state and a core-hole run, 3 runs: from 7.2 min (27 atoms, 4×4×4 k-mesh) to 50 min (45 atoms, 24 k-points) on 16 vCPUs, summing to 79 min.", "Together these used 22 vCPU-hours.", "Its runs, timed or not, include those on its reference."]}}